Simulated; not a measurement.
{"series": "Ions by the loss of SMe2 from M(CO)3(SMe2), in the gas", "what_changes": "the central atom, M", "about": "These values are gathered from the members' own records, and the series may have further members that aren't given here. A pair of members is compared in the methods that have both. The methods disagree on it if two put it in opposite orders, each by more than any stated margin, and it's otherwise too close to tell if one is within that margin. Signs are counted likewise. A percentage is null where the mean size is within the margin. Agreement between methods doesn't show that they're right.", "quantities": [{"quantity": "the threshold at 0 K of dissociative ionisation, in eV", "methods_and_checks": ["A threshold is the least energy that an electron has to bring for the parts at rest, with no barrier or resonance calculated, and a negative one means that the step gives out energy. Single points in PySCF, in a triple-zeta basis with diffuse functions (quadruple zeta for CCSD(T)), on ωB97X-D3(BJ) structures, with a shared spin–orbit shift and, unless the value is vertical, zero-point energy. A member may never have been made. Each ion has the lowest form that any start reached. Other isomers weren't searched for, and may lie lower. The check that follows covers only the members that are marked as within it. On 16 measured thresholds of dissociative ionisation (of halomethanes, three hydrides and three carbonyls), ωB97M-V is off by a mean of 0.25 eV (2.1%), which passes the limit of 3% that was set beforehand, as do its trends."], "members": [{"member": "e⁻ + Fe(CO)3(SMe2) → Fe(CO)3⁺ + Me2S + 2 e⁻", "note": "The methods disagree on the spin of Fe(CO)3(SMe2): the singlet is lower in B2GP-PLYP-D3(BJ), by up to 1.73 eV. The relaxed Fe(CO)3(SMe2) is taken as the triplet in every method. ωB97M-V lies 0.50 eV outside the other functionals' range for this value, so the main value is unsure. In smaller compounds of transition metals where it did so, CCSD(T) usually lay towards the others. Its own record has more doubts.", "ωB97M-V": 7.83, "PBE0-D3(BJ)": 8.33, "r²SCAN-D4": 9.24, "B2GP-PLYP-D3(BJ)": 8.34}, {"member": "e⁻ + Ni(CO)3(SMe2) → Ni(CO)3⁺ + Me2S + 2 e⁻", "note": "ωB97M-V lies 0.39 eV outside the other functionals' range for this value, so the main value is unsure. In smaller compounds of transition metals where it did so, CCSD(T) usually lay towards the others. The double hybrid lies 1.21 eV outside the other functionals' range for this value. Either side may be wrong, as where one determinant describes a species badly.", "ωB97M-V": 8.3, "PBE0-D3(BJ)": 8.7, "r²SCAN-D4": 9.68, "B2GP-PLYP-D3(BJ)": 10.89}, {"member": "e⁻ + Pt(CO)3(SMe2) → Pt(CO)3⁺ + Me2S + 2 e⁻", "ωB97M-V": 8.85, "PBE0-D3(BJ)": 9.12, "r²SCAN-D4": 9.31, "B2GP-PLYP-D3(BJ)": 9.3}], "agreement": {"margin": 0.05, "all methods": {"on_each_member's_sign": {"agree": 3, "disagree": 0}, "on_each_pair's_order": {"agree": 2, "disagree": 1}}, "PBE0-D3(BJ) against ωB97M-V": {"on_each_member's_sign": {"agree": 3, "disagree": 0}, "on_each_pair's_order": {"agree": 3, "disagree": 0}, "mean_difference": 0.39, "mean_absolute_difference_as_percent_of_the_mean_size": 4.7, "mean_absolute_difference_in_changes_between_members_as_percent_of_their_mean_size": 22.5}, "r²SCAN-D4 against ωB97M-V": {"on_each_member's_sign": {"agree": 3, "disagree": 0}, "on_each_pair's_order": {"agree": 2, "disagree": 1}, "mean_difference": 1.08, "mean_absolute_difference_as_percent_of_the_mean_size": 13.0, "mean_absolute_difference_in_changes_between_members_as_percent_of_their_mean_size": 93.1}, "B2GP-PLYP-D3(BJ) against ωB97M-V": {"on_each_member's_sign": {"agree": 3, "disagree": 0}, "on_each_pair's_order": {"agree": 2, "disagree": 1}, "mean_difference": 1.18, "mean_absolute_difference_as_percent_of_the_mean_size": 14.2, "mean_absolute_difference_in_changes_between_members_as_percent_of_their_mean_size": 209.8}}}, {"quantity": "the threshold at 0 K of dissociative attachment, with the electron on what remains, in eV", "methods_and_checks": ["A threshold is the least energy that an electron has to bring for the parts at rest, with no barrier or resonance calculated, and a negative one means that the step gives out energy. Single points in PySCF, in a triple-zeta basis with diffuse functions (quadruple zeta for CCSD(T)), on ωB97X-D3(BJ) structures, with a shared spin–orbit shift and, unless the value is vertical, zero-point energy. A member may never have been made. Each ion has the lowest form that any start reached. Other isomers weren't searched for, and may lie lower. Thresholds of attachment aren't checked against measurements."], "members": [{"member": "e⁻ + Fe(CO)3(SMe2) → Fe(CO)3⁻ + Me2S", "note": "The methods disagree on the spin of Fe(CO)3(SMe2): the singlet is lower in B2GP-PLYP-D3(BJ), by up to 1.73 eV. The relaxed Fe(CO)3(SMe2) is taken as the triplet in every method. The methods disagree on the spin of Fe(CO)3⁻: the quartet is lower in B2GP-PLYP-D3(BJ), by up to 0.21 eV. The relaxed Fe(CO)3⁻ is taken as the doublet in every method. Its own record has more doubts.", "ωB97M-V": -0.15, "PBE0-D3(BJ)": -0.3, "r²SCAN-D4": -0.51, "B2GP-PLYP-D3(BJ)": -0.46}, {"member": "e⁻ + Ni(CO)3(SMe2) → Ni(CO)3⁻ + Me2S", "note": "In the reference determinant of B2GP-PLYP-D3(BJ), Ni(CO)3⁻ is a mixture of spins (⟨S²⟩ is 0.99, against 0.75 for a pure doublet), which makes B2GP-PLYP-D3(BJ) less sure.", "ωB97M-V": -0.15, "PBE0-D3(BJ)": -0.36, "r²SCAN-D4": -0.45, "B2GP-PLYP-D3(BJ)": 0.44}, {"member": "e⁻ + Pt(CO)3(SMe2) → Pt(CO)3⁻ + Me2S", "ωB97M-V": -0.67, "PBE0-D3(BJ)": -0.88, "r²SCAN-D4": -1.03, "B2GP-PLYP-D3(BJ)": -0.69}], "agreement": {"margin": 0.05, "all methods": {"on_each_member's_sign": {"agree": 2, "disagree": 1}, "on_each_pair's_order": {"agree": 2, "disagree": 1}}, "PBE0-D3(BJ) against ωB97M-V": {"on_each_member's_sign": {"agree": 3, "disagree": 0}, "on_each_pair's_order": {"agree": 2, "disagree": 0, "too_close_to_tell": 1}, "mean_difference": -0.19, "mean_absolute_difference_as_percent_of_the_mean_size": 58.8, "mean_absolute_difference_in_changes_between_members_as_percent_of_their_mean_size": 11.5}, "r²SCAN-D4 against ωB97M-V": {"on_each_member's_sign": {"agree": 3, "disagree": 0}, "on_each_pair's_order": {"agree": 2, "disagree": 0, "too_close_to_tell": 1}, "mean_difference": -0.34, "mean_absolute_difference_as_percent_of_the_mean_size": 105.2, "mean_absolute_difference_in_changes_between_members_as_percent_of_their_mean_size": 11.5}, "B2GP-PLYP-D3(BJ) against ωB97M-V": {"on_each_member's_sign": {"agree": 2, "disagree": 1}, "on_each_pair's_order": {"agree": 2, "disagree": 0, "too_close_to_tell": 1}, "mean_difference": 0.0867, "mean_absolute_difference_as_percent_of_the_mean_size": 94.8, "mean_absolute_difference_in_changes_between_members_as_percent_of_their_mean_size": 173.1}}}]}